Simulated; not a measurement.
{"formula": "LaCoN", "space_group": "P4_2/mmc", "property": "orbital make-up of the electronic states", "method": {"name": "r²SCAN, with Löwdin's projections of the states", "program": "our DFT code", "known_error": "In our tests on 61 crystals, our DFT code and VASP agreed within 0.05 eV on a centre and 1 point on a share nine times in ten, but another choice of orbitals often changes a share by 10 to 60% of itself, and typically moves a centre by 0.1 eV, or by 0.3 for an early metal's d and 0.7 for a metal's p."}, "notes": ["Our DFT code projects the states on free atoms' orbitals, made orthogonal by Löwdin's method, and our own script averages over energy, so counts and shares are approximate.", "A shell's centre is the mean energy of the middle 80% of its filled states, over all its element's atoms, and its marks are the means around their 10% and 90% points. Its count includes its share of the bonds, so a formally empty shell has one too.", "What a shell has below the lowest energy that is counted, as in the 2s bands of N, O and F, is left out, so its count can be short.", "Energies are from the Fermi level, and states are counted down to −12 eV. A shell may have gaps between its marks, so its centre is a mean and needn't be a level. Weight in a distant band can pull a mark far out, and the centre too.", "Densities of states are of both spins, and are converged to about 5%, except beside narrow peaks and in dips. Those at the Fermi level are averaged over about 0.1 eV, so beside a steep edge they take in its tail.", "The rest of the states lies in shells that aren't named, such as most elements' outer s, or in no orbital, as between the atoms. Most metals' empty p shells aren't projected on, so their neighbours' counts and shares take in part of that weight.", "The d shell of La is wide enough to take in part of the neighbours' states, so its weight in the filled states and at the Fermi level can be too high.", "The f shell of La is empty in the free atom, so its count is mixed in from other states, and its weight in the filled states and at the Fermi level depends much on the projection.", "The remaining notes are on the crystal's structure and ground state.", "r²SCAN can give a metal moments that are too large, or that the real one lacks, and can choose the wrong order.", "r²SCAN puts the magnetic metals Cr, Fe and Co too low in energy beside many of their compounds, so this crystal's energy above the hull may be too high."], "caution": "The crystal's structure or ground state is in some doubt; see the notes after the results.", "structure": {"cell": {"a": 3.656, "c": 7.468}, "sites": [["La", "2e", 0, 0, 0.25], ["Co", "2b", 0.5, 0.5, 0], ["N", "2c", 0, 0.5, 0]], "relaxed_in": "r²SCAN", "starting_structure": "a calculated one from the Alexandria database"}, "values": {"filled_shells": {"La 5d": {"electrons_per_atom": 1.9, "centre_eV": -2.73, "lower_mark_eV": -5.1, "upper_mark_eV": -0.7}, "La 4f": {"electrons_per_atom": 0.2, "centre_eV": -2.02, "lower_mark_eV": -4.8, "upper_mark_eV": -0.4}, "Co 3d": {"electrons_per_atom": 7.6, "centre_eV": -2.22, "lower_mark_eV": -4.6, "upper_mark_eV": -0.7}, "N 2p": {"electrons_per_atom": 4.1, "centre_eV": -4.32, "lower_mark_eV": -6.2, "upper_mark_eV": -1.9}}, "states_at_the_fermi_level_per_eV_per_atom": 0.26, "mean_states_per_eV_per_atom_in_ranges_from_the_fermi_level": {"−1.5 to 0 eV": 0.79, "−0.3 to 0 eV": 0.29, "0 to 0.3 eV": 0.32, "0 to 1.5 eV": 0.7}, "shares_at_the_fermi_level_percent": {"Co 3d": 66, "La 5d": 15, "N 2p": 7, "La 4f": 5, "the rest": 7}, "states_at_the_fermi_level_per_eV_per_atom_of_its_element": {"La 5d": 0.12, "La 4f": 0.036, "Co 3d": 0.51, "N 2p": 0.054}}, "ground_state": {"method": "r²SCAN", "program": "our DFT code", "energy_above_hull_meV_per_atom": 172, "magnetic_order": "antiferromagnetic"}, "notes_on_the_results": {"notes": ["Within 1.5 eV of the Fermi level the density of states, per eV and atom and averaged over about 0.1 eV, is highest (1.12) at +1.40 eV. Within 1.5 eV of the Fermi level it is lowest (0.26) at the Fermi level.", "The remaining notes are on the crystal's structure and ground state.", "In its magnetic order, a distortion shifts atoms by up to 0.02 Å, which is averaged out in the structure that is given."]}, "run_times": {"this_property": ["Our DFT code, r²SCAN single point with density of states (12 atoms, 300 k-points, 1,620-point k-mesh for the density of states, spin-polarised): 59 s on 16 vCPUs (AMD EPYC)."]}}